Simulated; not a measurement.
{"material": "amorphous Ga₂Zn₂O₅ on 4H-SiC", "family": "amorphous insulators on GaN and silicon carbide", "design": {"channel": "4H-SiC", "host": "Zn", "guest": "Ga", "share": 0.5, "nitrogen": 0}, "what": "one periodic stack of amorphous Ga₂Zn₂O₅ and 4H-SiC(0001), with two interfaces", "formula": "Ga28Zn28C120H24O82Si120", "method": "Quenched from the melt with the learned potential PET-MAD, and partly relaxed in r²SCAN with the channel's inner planes held. The barriers use this stack's line-up, HSE06 edges for the channel, and dielectric-dependent PBE0 edges for the vibrating glass. The channel is two mirrored halves, whose backs are capped with hydrogen and face each other across a gap.", "check_against_measurements": {"summary": "Barriers for holes were compared with 18 photoemission values from three groups, mostly of simple oxides on GaN. A change of insulator within one group's values was 0.63 eV off, against 1.03 eV for predicting no change, but among the metal oxides alone it was hardly better than predicting no change. Barriers for electrons failed the same check (1.6 eV off, no better than no change), and oxynitrides, the interface's own dipole and the other properties are unchecked.", "properties": {"barrier for holes": {"bar": "missed, with an error in a change of 0.63 eV, where 0.5 was allowed and predicting no change gives 1.03", "least_change_taken_as_resolved": "0.65 eV"}}, "failed": {"barrier for electrons": "an error in a change of 1.63 eV, against a bar of 0.50 and 1.60 for predicting no change"}}, "known_limit": "Against 12 measured cases on GaN and SiC, ten of this method's conduction edges were within about 0.8 eV, as often high as low. MgO's was about 3 eV too low, and that of an oxide of Al and Ti 1.5 eV too high. So a change in the barrier for electrons between insulators was no better than predicting none.", "caveats": ["By our own rule, a cell is partly crystallised if its cations' strongest Bragg peak is over half a perfect crystal's. Glassy ones have 0.15 to 0.4 of it, and some lie between.", "The hybrid's gaps of these glasses can miss those of real films by about 2 eV either way. Silica's is 9.9 eV against a measured 8.9 (Afanas'ev and Stesmans, 2000), and MgO's barriers on GaN are 2.3 eV for holes and 0.1 for electrons, against a measured 1.2 and 2.8 (Supardan and colleagues, 2019)."], "quench_ps": 14.1, "partly_crystallised": false, "strongest_bragg_peak_of_the_cations": 0.303, "barriers_ev": {"electrons": -1.36, "holes": 2.081}, "r2scan_gap_at_one_k_point_ev": 1.714, "largest_force_left_ev_angstrom": 0.144, "structure_from_learned_potential": {"lattice_angstrom": [[9.228, 5.328, 0.0], [-9.228, 5.328, 0.0], [0.0, 0.0, 47.554]], "sites_fractional": [["Si", 0.0032, 0.5017, 0.5776], ["Si", 0.1678, 0.8355, 0.5762], ["Si", 0.0003, 0.0011, 0.5763], ["Si", 0.1684, 0.3337, 0.5767], ["Si", 0.3368, 0.6709, 0.5763], ["Si", 0.3363, 0.1694, 0.5769], ["Si", 0.5034, 0.5004, 0.5754], ["Si", 0.6685, 0.8369, 0.5759], ["Si", 0.5015, 0.0009, 0.5765], ["Si", 0.6673, 0.3326, 0.5767], ["Si", 0.8373, 0.671, 0.5765], ["Si", 0.8346, 0.1682, 0.5763], ["C", 0.1685, 0.6686, 0.5633], ["C", 0.3354, 0.0019, 0.5635], ["C", 0.1684, 0.1672, 0.5634], ["C", 0.3352, 0.5019, 0.5634], ["C", 0.502, 0.8359, 0.5627], ["C", 0.5022, 0.3336, 0.5627], ["C", 0.6692, 0.6695, 0.5631], ["C", 0.8352, 0.0025, 0.5629], ["C", 0.668, 0.1673, 0.5632], ["C", 0.8348, 0.5012, 0.5641], ["C", 0.0023, 0.836, 0.5627], ["C", 0.0014, 0.3343, 0.5634], ["Si", 0.1667, 0.6668, 0.5236], ["Si", 0.3336, 0.0004, 0.5236], ["Si", 0.1669, 0.1666, 0.5236], ["Si", 0.3334, 0.5003, 0.5236], ["Si", 0.5002, 0.8337, 0.5233], ["Si", 0.5003, 0.3331, 0.5233], ["Si", 0.6671, 0.6672, 0.5234], ["Si", 0.8337, 0.0005, 0.5233], ["Si", 0.6668, 0.1667, 0.5235], ["Si", 0.8335, 0.5001, 0.524], ["Si", 0.0004, 0.8338, 0.5233], ["Si", 0.0001, 0.3335, 0.5237], ["C", 0.1667, 0.5, 0.5102], ["C", 0.3333, 0.8333, 0.5102], ["C", 0.1667, 1.0, 0.5102], ["C", 0.3333, 0.3333, 0.5102], ["C", 0.5, 0.6667, 0.5102], ["C", 0.5, 0.1667, 0.5102], ["C", 0.6667, 0.5, 0.5102], ["C", 0.8333, 0.8333, 0.5102], ["C", 0.6667, 1.0, 0.5102], ["C", 0.8333, 0.3333, 0.5102], ["C", 0.0, 0.6667, 0.5102], ["C", 0.0, 0.1667, 0.5102], ["Si", 0.1667, 0.5, 0.4704], ["Si", 0.3333, 0.8333, 0.4704], ["Si", 0.1667, 1.0, 0.4704], ["Si", 0.3333, 0.3333, 0.4704], ["Si", 0.5, 0.6667, 0.4704], ["Si", 0.5, 0.1667, 0.4704], ["Si", 0.6667, 0.5, 0.4704], ["Si", 0.8333, 0.8333, 0.4704], ["Si", 0.6667, 1.0, 0.4704], ["Si", 0.8333, 0.3333, 0.4704], ["Si", 0.0, 0.6667, 0.4704], ["Si", 0.0, 0.1667, 0.4704], ["C", 0.1667, 0.6667, 0.4571], ["C", 0.3333, 0.0, 0.4571], ["C", 0.1667, 0.1667, 0.4571], ["C", 0.3333, 0.5, 0.4571], ["C", 0.5, 0.8333, 0.4571], ["C", 0.5, 0.3333, 0.4571], ["C", 0.6667, 0.6667, 0.4571], ["C", 0.8333, 0.0, 0.4571], ["C", 0.6667, 0.1667, 0.4571], ["C", 0.8333, 0.5, 0.4571], ["C", 0.0, 0.8333, 0.4571], ["C", 0.0, 0.3333, 0.4571], ["Si", 0.1667, 0.6667, 0.4174], ["Si", 0.3333, 0.0, 0.4174], ["Si", 0.1667, 0.1667, 0.4174], ["Si", 0.3333, 0.5, 0.4174], ["Si", 0.5, 0.8333, 0.4174], ["Si", 0.5, 0.3333, 0.4174], ["Si", 0.6667, 0.6667, 0.4174], ["Si", 0.8333, 0.0, 0.4174], ["Si", 0.6667, 0.1667, 0.4174], ["Si", 0.8333, 0.5, 0.4174], ["Si", 0.0, 0.8333, 0.4174], ["Si", 0.0, 0.3333, 0.4174], ["C", 1.0, 0.5, 0.4043], ["C", 0.1667, 0.8333, 0.4043], ["C", 0.0, 0.0, 0.4043], ["C", 0.1667, 0.3333, 0.4043], ["C", 0.3333, 0.6667, 0.4043], ["C", 0.3333, 0.1667, 0.4043], ["C", 0.5, 0.5, 0.4043], ["C", 0.6667, 0.8333, 0.4043], ["C", 0.5, 1.0, 0.4043], ["C", 0.6667, 0.3333, 0.4043], ["C", 0.8333, 0.6667, 0.4043], ["C", 0.8333, 0.1667, 0.4043], ["Si", 1.0, 0.5, 0.3645], ["Si", 0.1667, 0.8333, 0.3645], ["Si", 0.0, 0.0, 0.3645], ["Si", 0.1667, 0.3333, 0.3645], ["Si", 0.3333, 0.6667, 0.3645], ["Si", 0.3333, 0.1667, 0.3645], ["Si", 0.5, 0.5, 0.3645], ["Si", 0.6667, 0.8333, 0.3645], ["Si", 0.5, 1.0, 0.3645], ["Si", 0.6667, 0.3333, 0.3645], ["Si", 0.8333, 0.6667, 0.3645], ["Si", 0.8333, 0.1667, 0.3645], ["C", 0.1667, 0.6667, 0.3512], ["C", 0.3333, 0.0, 0.3512], ["C", 0.1667, 0.1667, 0.3512], ["C", 0.3333, 0.5, 0.3512], ["C", 0.5, 0.8333, 0.3512], ["C", 0.5, 0.3333, 0.3512], ["C", 0.6667, 0.6667, 0.3512], ["C", 0.8333, 0.0, 0.3512], ["C", 0.6667, 0.1667, 0.3512], ["C", 0.8333, 0.5, 0.3512], ["C", 0.0, 0.8333, 0.3512], ["C", 0.0, 0.3333, 0.3512], ["H", 0.1667, 0.6667, 0.3287], ["H", 0.3333, 0.0, 0.3287], ["H", 0.1667, 0.1667, 0.3287], ["H", 0.3333, 0.5, 0.3287], ["H", 0.5, 0.8333, 0.3287], ["H", 0.5, 0.3333, 0.3287], ["H", 0.6667, 0.6667, 0.3287], ["H", 0.8333, 0.0, 0.3287], ["H", 0.6667, 0.1667, 0.3287], ["H", 0.8333, 0.5, 0.3287], ["H", 0.0, 0.8333, 0.3287], ["H", 0.0, 0.3333, 0.3287], ["Si", 0.0016, 0.4998, 0.0006], ["Si", 0.1641, 0.8348, 0.9999], ["Si", 0.9962, 0.0019, 0.9994], ["Si", 0.1664, 0.333, 0.0011], ["Si", 0.3306, 0.6688, 0.0004], ["Si", 0.331, 0.1674, 0.9994], ["Si", 0.499, 0.5034, 0.001], ["Si", 0.6641, 0.8352, 0.0015], ["Si", 0.5012, 0.0026, 0.9996], ["Si", 0.6681, 0.339, 0.9991], ["Si", 0.8304, 0.6683, 0.9997], ["Si", 0.832, 0.169, 0.9993], ["C", 0.1649, 0.6682, 0.0134], ["C", 0.3336, 0.0017, 0.0125], ["C", 0.1658, 0.167, 0.0136], ["C", 0.3319, 0.502, 0.0135], ["C", 0.4975, 0.8355, 0.0136], ["C", 0.4993, 0.3352, 0.0126], ["C", 0.6656, 0.6686, 0.0139], ["C", 0.8305, 0.0025, 0.0132], ["C", 0.6659, 0.1702, 0.0124], ["C", 0.8346, 0.5029, 0.0127], ["C", 0.9972, 0.8343, 0.0129], ["C", 0.9992, 0.3328, 0.0137], ["Si", 0.1662, 0.667, 0.053], ["Si", 0.3335, 0.0004, 0.0526], ["Si", 0.1665, 0.1665, 0.0529], ["Si", 0.333, 0.5003, 0.0531], ["Si", 0.4994, 0.8339, 0.0531], ["Si", 0.4998, 0.3333, 0.0526], ["Si", 0.6668, 0.667, 0.0533], ["Si", 0.8332, 0.0008, 0.0528], ["Si", 0.6665, 0.1673, 0.0525], ["Si", 0.8336, 0.5006, 0.0527], ["Si", 0.9994, 0.8334, 0.0526], ["Si", 0.9997, 0.3328, 0.0531], ["C", 0.1667, 0.5, 0.0661], ["C", 0.3333, 0.8333, 0.0661], ["C", 0.1667, 1.0, 0.0661], ["C", 0.3333, 0.3333, 0.0661], ["C", 0.5, 0.6667, 0.0661], ["C", 0.5, 0.1667, 0.0661], ["C", 0.6667, 0.5, 0.0661], ["C", 0.8333, 0.8333, 0.0661], ["C", 0.6667, 1.0, 0.0661], ["C", 0.8333, 0.3333, 0.0661], ["C", 0.0, 0.6667, 0.0661], ["C", 0.0, 0.1667, 0.0661], ["Si", 0.1667, 0.5, 0.1059], ["Si", 0.3333, 0.8333, 0.1059], ["Si", 0.1667, 1.0, 0.1059], ["Si", 0.3333, 0.3333, 0.1059], ["Si", 0.5, 0.6667, 0.1059], ["Si", 0.5, 0.1667, 0.1059], ["Si", 0.6667, 0.5, 0.1059], ["Si", 0.8333, 0.8333, 0.1059], ["Si", 0.6667, 1.0, 0.1059], ["Si", 0.8333, 0.3333, 0.1059], ["Si", 0.0, 0.6667, 0.1059], ["Si", 0.0, 0.1667, 0.1059], ["C", 0.1667, 0.6667, 0.1192], ["C", 0.3333, 0.0, 0.1192], ["C", 0.1667, 0.1667, 0.1192], ["C", 0.3333, 0.5, 0.1192], ["C", 0.5, 0.8333, 0.1192], ["C", 0.5, 0.3333, 0.1192], ["C", 0.6667, 0.6667, 0.1192], ["C", 0.8333, 0.0, 0.1192], ["C", 0.6667, 0.1667, 0.1192], ["C", 0.8333, 0.5, 0.1192], ["C", 0.0, 0.8333, 0.1192], ["C", 0.0, 0.3333, 0.1192], ["Si", 0.1667, 0.6667, 0.1589], ["Si", 0.3333, 0.0, 0.1589], ["Si", 0.1667, 0.1667, 0.1589], ["Si", 0.3333, 0.5, 0.1589], ["Si", 0.5, 0.8333, 0.1589], ["Si", 0.5, 0.3333, 0.1589], ["Si", 0.6667, 0.6667, 0.1589], ["Si", 0.8333, 0.0, 0.1589], ["Si", 0.6667, 0.1667, 0.1589], ["Si", 0.8333, 0.5, 0.1589], ["Si", 0.0, 0.8333, 0.1589], ["Si", 0.0, 0.3333, 0.1589], ["C", 1.0, 0.5, 0.172], ["C", 0.1667, 0.8333, 0.172], ["C", 0.0, 0.0, 0.172], ["C", 0.1667, 0.3333, 0.172], ["C", 0.3333, 0.6667, 0.172], ["C", 0.3333, 0.1667, 0.172], ["C", 0.5, 0.5, 0.172], ["C", 0.6667, 0.8333, 0.172], ["C", 0.5, 1.0, 0.172], ["C", 0.6667, 0.3333, 0.172], ["C", 0.8333, 0.6667, 0.172], ["C", 0.8333, 0.1667, 0.172], ["Si", 1.0, 0.5, 0.2118], ["Si", 0.1667, 0.8333, 0.2118], ["Si", 0.0, 0.0, 0.2118], ["Si", 0.1667, 0.3333, 0.2118], ["Si", 0.3333, 0.6667, 0.2118], ["Si", 0.3333, 0.1667, 0.2118], ["Si", 0.5, 0.5, 0.2118], ["Si", 0.6667, 0.8333, 0.2118], ["Si", 0.5, 1.0, 0.2118], ["Si", 0.6667, 0.3333, 0.2118], ["Si", 0.8333, 0.6667, 0.2118], ["Si", 0.8333, 0.1667, 0.2118], ["C", 0.1667, 0.6667, 0.2251], ["C", 0.3333, 0.0, 0.2251], ["C", 0.1667, 0.1667, 0.2251], ["C", 0.3333, 0.5, 0.2251], ["C", 0.5, 0.8333, 0.2251], ["C", 0.5, 0.3333, 0.2251], ["C", 0.6667, 0.6667, 0.2251], ["C", 0.8333, 0.0, 0.2251], ["C", 0.6667, 0.1667, 0.2251], ["C", 0.8333, 0.5, 0.2251], ["C", 0.0, 0.8333, 0.2251], ["C", 0.0, 0.3333, 0.2251], ["H", 0.1667, 0.6667, 0.2476], ["H", 0.3333, 0.0, 0.2476], ["H", 0.1667, 0.1667, 0.2476], ["H", 0.3333, 0.5, 0.2476], ["H", 0.5, 0.8333, 0.2476], ["H", 0.5, 0.3333, 0.2476], ["H", 0.6667, 0.6667, 0.2476], ["H", 0.8333, 0.0, 0.2476], ["H", 0.6667, 0.1667, 0.2476], ["H", 0.8333, 0.5, 0.2476], ["H", 0.0, 0.8333, 0.2476], ["H", 0.0, 0.3333, 0.2476], ["O", 0.3494, 0.5328, 0.8065], ["O", 0.8252, 0.8098, 0.8583], ["Ga", 0.0051, 0.3256, 0.9488], ["O", 0.0616, 0.4227, 0.81], ["Zn", 0.3377, 0.339, 0.9468], ["Ga", 0.6514, 0.0405, 0.7259], ["O", 0.2049, 0.3189, 0.8528], ["O", 0.5102, 0.4949, 0.6097], ["O", 0.6794, 0.5829, 0.9172], ["O", 0.3252, 0.8048, 0.9171], ["Ga", 0.8485, 0.276, 0.6963], ["Ga", 0.68, 0.342, 0.7821], ["Ga", 0.1941, 0.4644, 0.6931], ["O", 0.3444, 0.1767, 0.6114], ["O", 0.4966, 0.51, 0.9662], ["Ga", 0.5087, 0.338, 0.6349], ["O", 0.5286, 0.1153, 0.8297], ["Zn", 0.1383, 0.9932, 0.9468], ["Zn", 0.3035, 0.9756, 0.74], ["Ga", 0.156, 0.6804, 0.8526], ["O", 0.1767, 0.5, 0.6566], ["Zn", 0.1414, 0.6798, 0.9417], ["O", 0.1328, 0.972, 0.9073], ["Ga", 0.8324, 0.6413, 0.7893], ["Ga", 0.6788, 0.5171, 0.7239], ["Ga", 0.6848, 0.102, 0.8192], ["O", 0.804, 0.4752, 0.8096], ["Zn", 0.5069, 0.5206, 0.6791], ["O", 0.9946, 0.1645, 0.6574], ["O", 0.5326, 0.6415, 0.8561], ["O", 0.037, 0.5113, 0.7616], ["O", 0.1919, 0.3057, 0.7088], ["Zn", 0.9201, 0.4315, 0.8958], ["Ga", 0.6381, 0.6729, 0.946], ["O", 0.0124, 0.4919, 0.966], ["O", 0.5101, 0.674, 0.6542], ["O", 0.2049, 0.0372, 0.8093], ["O", 0.2567, 0.1282, 0.7461], ["Ga", 0.6675, 0.1681, 0.6359], ["O", 0.6699, 0.8462, 0.6104], ["O", 0.6242, 0.655, 0.7127], ["O", 0.7342, 0.2029, 0.7822], ["O", 0.3615, 0.3517, 0.6563], ["Zn", 0.6808, 0.671, 0.8837], ["O", 0.8573, 0.5727, 0.7086], ["O", 0.3463, 0.6953, 0.764], ["Zn", 0.0206, 0.1158, 0.697], ["Zn", 0.1166, 0.0858, 0.7753], ["Ga", 0.2045, 0.5744, 0.7883], ["O", 0.1629, 0.8386, 0.6107], ["Zn", 0.0735, 0.8537, 0.6892], ["Zn", 0.4886, 0.4908, 0.7888], ["O", 0.3464, 0.6438, 0.7064], ["Zn", 0.1802, 0.1812, 0.6414], ["Zn", 0.9507, 0.3024, 0.7731], ["Ga", 0.4743, 0.8292, 0.9457], ["O", 0.6297, 0.9069, 0.8148], ["Ga", 0.5063, 0.8322, 0.6368], ["O", 0.6761, 0.3504, 0.9645], ["Zn", 0.4944, 0.8669, 0.7821], ["O", 0.0157, 0.7029, 0.6587], ["O", 0.9713, 0.5315, 0.86], ["O", 0.1861, 0.8519, 0.8662], ["Ga", 0.8362, 0.0074, 0.6379], ["O", 0.98, 0.9324, 0.711], ["O", 0.8376, 0.8457, 0.6554], ["O", 0.0066, 0.1655, 0.7872], ["O", 0.6013, 0.8757, 0.7457], ["O", 0.5156, 0.0018, 0.9643], ["Zn", 0.3382, 0.5045, 0.633], ["O", 0.5099, 0.1744, 0.6554], ["O", 0.8215, 0.3207, 0.66], ["O", 0.1694, 0.7791, 0.7168], ["O", 0.4217, 0.4849, 0.7506], ["O", 0.1701, 0.3322, 0.611], ["O", 0.269, 0.6083, 0.8658], ["O", 0.1674, 0.3356, 0.9661], ["O", 0.1922, 0.7133, 0.8141], ["O", 0.1626, 0.8378, 0.9657], ["Ga", 0.1738, 0.8566, 0.7969], ["O", 0.3638, 0.9611, 0.7788], ["O", 0.3441, 0.8314, 0.6575], ["Ga", 0.3373, 0.3113, 0.7309], ["O", 0.8461, 0.6884, 0.6107], ["O", 0.7148, 0.3477, 0.9112], ["O", 0.8376, 0.1838, 0.9648], ["O", 0.6906, 0.2348, 0.7201], ["O", 0.4944, 0.3039, 0.7897], ["O", 0.3467, 0.6829, 0.6108], ["O", 0.8293, 0.1661, 0.6113], ["Ga", 0.3342, 0.8049, 0.6954], ["Zn", 0.0531, 0.2413, 0.8248], ["Zn", 0.409, 0.7052, 0.8925], ["O", 0.6802, 0.6631, 0.8013], ["Zn", 0.7924, 0.8176, 0.696], ["O", 0.363, 0.3578, 0.9074], ["O", 0.5034, 0.9991, 0.6113], ["O", 0.7296, 0.506, 0.7602], ["Zn", 0.842, 0.5208, 0.6644], ["O", 0.9906, 0.9965, 0.611], ["Zn", 0.1579, 0.6634, 0.6369], ["Ga", 0.2903, 0.9455, 0.8994], ["O", 0.0127, 0.5018, 0.6116], ["O", 0.5526, 0.7536, 0.9193], ["O", 0.457, 0.1084, 0.908], ["Zn", 0.0108, 0.8687, 0.8756], ["Zn", 0.3301, 0.0016, 0.6375], ["Zn", 0.5106, 0.3075, 0.9018], ["O", 0.8039, 0.6566, 0.9652], ["Ga", 0.9072, 0.4106, 0.8299], ["Ga", 0.4692, 0.6719, 0.7374], ["Ga", 0.0011, 0.8404, 0.6338], ["Zn", 0.1802, 0.3202, 0.8925], ["Zn", 0.0062, 0.3399, 0.6357], ["O", 0.0332, 0.3426, 0.9111], ["O", 0.0026, 0.7924, 0.7788], ["O", 0.3278, 0.6782, 0.966], ["Zn", 0.6049, 0.1777, 0.9386], ["O", 0.5067, 0.3542, 0.7111], ["O", 0.3237, 0.1672, 0.9649], ["O", 0.1585, 0.9932, 0.6563], ["O", 0.6553, 0.316, 0.6113], ["O", 0.6549, 0.4969, 0.6574], ["Ga", 0.4038, 0.1217, 0.8053], ["O", 0.9699, 0.603, 0.9192], ["O", 0.4532, 0.9862, 0.7125], ["Zn", 0.5286, 0.1972, 0.6948], ["O", 0.0197, 0.4402, 0.7063], ["O", 0.6668, 0.0037, 0.6534], ["O", 0.6463, 0.8249, 0.9671], ["O", 0.9915, 0.005, 0.966], ["Ga", 0.0172, 0.5862, 0.728], ["Ga", 0.7916, 0.5134, 0.9369], ["Ga", 0.6775, 0.7748, 0.8303], ["O", 0.8341, 0.106, 0.7098], ["Zn", 0.6764, 0.6703, 0.6337], ["Ga", 0.3383, 0.5098, 0.8438], ["O", 0.8478, 0.2194, 0.8395]]}, "structure_after_r2scan": {"lattice_angstrom": [[9.228, 5.328, 0.0], [-9.228, 5.328, 0.0], [0.0, 0.0, 47.554]], "sites_fractional": [["Si", 0.0024, 0.5003, 0.5772], ["Si", 0.1673, 0.835, 0.5767], ["Si", 0.9993, 1.0, 0.5761], ["Si", 0.1673, 0.3319, 0.5761], ["Si", 0.3361, 0.6687, 0.5759], ["Si", 0.3365, 0.1684, 0.5765], ["Si", 0.5031, 0.4987, 0.5754], ["Si", 0.6681, 0.8349, 0.5755], ["Si", 0.5004, 0.9983, 0.5761], ["Si", 0.6666, 0.331, 0.5764], ["Si", 0.837, 0.6697, 0.5765], ["Si", 0.834, 0.1659, 0.5756], ["C", 0.168, 0.668, 0.5636], ["C", 0.3347, 0.0006, 0.5636], ["C", 0.168, 0.1658, 0.5634], ["C", 0.3347, 0.5, 0.5634], ["C", 0.5014, 0.8338, 0.5626], ["C", 0.5019, 0.3326, 0.5626], ["C", 0.6686, 0.6676, 0.5631], ["C", 0.8346, 0.0006, 0.5626], ["C", 0.6672, 0.1655, 0.5631], ["C", 0.8343, 0.4999, 0.5642], ["C", 0.0022, 0.8352, 0.563], ["C", 0.0009, 0.3332, 0.5633], ["Si", 0.1667, 0.6669, 0.5237], ["Si", 0.3334, 1.0, 0.5236], ["Si", 0.1668, 0.1662, 0.5235], ["Si", 0.3334, 0.4999, 0.5235], ["Si", 0.5001, 0.8334, 0.5232], ["Si", 0.5003, 0.333, 0.5232], ["Si", 0.667, 0.6668, 0.5234], ["Si", 0.8336, 0.0001, 0.5232], ["Si", 0.6666, 0.1664, 0.5234], ["Si", 0.8334, 0.4998, 0.5239], ["Si", 0.0005, 0.8337, 0.5234], ["Si", 0.0, 0.3333, 0.5235], ["C", 0.1667, 0.5, 0.5102], ["C", 0.3333, 0.8333, 0.5102], ["C", 0.1667, 1.0, 0.5102], ["C", 0.3333, 0.3333, 0.5102], ["C", 0.5, 0.6667, 0.5102], ["C", 0.5, 0.1667, 0.5102], ["C", 0.6667, 0.5, 0.5102], ["C", 0.8333, 0.8333, 0.5102], ["C", 0.6667, 1.0, 0.5102], ["C", 0.8333, 0.3333, 0.5102], ["C", 0.0, 0.6667, 0.5102], ["C", 0.0, 0.1667, 0.5102], ["Si", 0.1667, 0.5, 0.4704], ["Si", 0.3333, 0.8333, 0.4704], ["Si", 0.1667, 1.0, 0.4704], ["Si", 0.3333, 0.3333, 0.4704], ["Si", 0.5, 0.6667, 0.4704], ["Si", 0.5, 0.1667, 0.4704], ["Si", 0.6667, 0.5, 0.4704], ["Si", 0.8333, 0.8333, 0.4704], ["Si", 0.6667, 1.0, 0.4704], ["Si", 0.8333, 0.3333, 0.4704], ["Si", 0.0, 0.6667, 0.4704], ["Si", 0.0, 0.1667, 0.4704], ["C", 0.1667, 0.6667, 0.4571], ["C", 0.3333, 0.0, 0.4571], ["C", 0.1667, 0.1667, 0.4571], ["C", 0.3333, 0.5, 0.4571], ["C", 0.5, 0.8333, 0.4571], ["C", 0.5, 0.3333, 0.4571], ["C", 0.6667, 0.6667, 0.4571], ["C", 0.8333, 0.0, 0.4571], ["C", 0.6667, 0.1667, 0.4571], ["C", 0.8333, 0.5, 0.4571], ["C", 0.0, 0.8333, 0.4571], ["C", 0.0, 0.3333, 0.4571], ["Si", 0.1667, 0.6667, 0.4174], ["Si", 0.3333, 0.0, 0.4174], ["Si", 0.1667, 0.1667, 0.4174], ["Si", 0.3333, 0.5, 0.4174], ["Si", 0.5, 0.8333, 0.4174], ["Si", 0.5, 0.3333, 0.4174], ["Si", 0.6667, 0.6667, 0.4174], ["Si", 0.8333, 0.0, 0.4174], ["Si", 0.6667, 0.1667, 0.4174], ["Si", 0.8333, 0.5, 0.4174], ["Si", 0.0, 0.8333, 0.4174], ["Si", 0.0, 0.3333, 0.4174], ["C", 1.0, 0.5, 0.4043], ["C", 0.1667, 0.8333, 0.4043], ["C", 0.0, 0.0, 0.4043], ["C", 0.1667, 0.3333, 0.4043], ["C", 0.3333, 0.6667, 0.4043], ["C", 0.3333, 0.1667, 0.4043], ["C", 0.5, 0.5, 0.4043], ["C", 0.6667, 0.8333, 0.4043], ["C", 0.5, 1.0, 0.4043], ["C", 0.6667, 0.3333, 0.4043], ["C", 0.8333, 0.6667, 0.4043], ["C", 0.8333, 0.1667, 0.4043], ["Si", 1.0, 0.5, 0.3645], ["Si", 0.1667, 0.8333, 0.3645], ["Si", 0.0, 0.0, 0.3645], ["Si", 0.1667, 0.3333, 0.3645], ["Si", 0.3333, 0.6667, 0.3645], ["Si", 0.3333, 0.1667, 0.3645], ["Si", 0.5, 0.5, 0.3645], ["Si", 0.6667, 0.8333, 0.3645], ["Si", 0.5, 1.0, 0.3645], ["Si", 0.6667, 0.3333, 0.3645], ["Si", 0.8333, 0.6667, 0.3645], ["Si", 0.8333, 0.1667, 0.3645], ["C", 0.1667, 0.6667, 0.3512], ["C", 0.3333, 0.0, 0.3512], ["C", 0.1667, 0.1667, 0.3512], ["C", 0.3333, 0.5, 0.3512], ["C", 0.5, 0.8333, 0.3512], ["C", 0.5, 0.3333, 0.3512], ["C", 0.6667, 0.6667, 0.3512], ["C", 0.8333, 0.0, 0.3512], ["C", 0.6667, 0.1667, 0.3512], ["C", 0.8333, 0.5, 0.3512], ["C", 0.0, 0.8333, 0.3512], ["C", 0.0, 0.3333, 0.3512], ["H", 0.1667, 0.6667, 0.3287], ["H", 0.3333, 0.0, 0.3287], ["H", 0.1667, 0.1667, 0.3287], ["H", 0.3333, 0.5, 0.3287], ["H", 0.5, 0.8333, 0.3287], ["H", 0.5, 0.3333, 0.3287], ["H", 0.6667, 0.6667, 0.3287], ["H", 0.8333, 0.0, 0.3287], ["H", 0.6667, 0.1667, 0.3287], ["H", 0.8333, 0.5, 0.3287], ["H", 0.0, 0.8333, 0.3287], ["H", 0.0, 0.3333, 0.3287], ["Si", 0.0005, 0.4974, 0.0005], ["Si", 0.1637, 0.8321, 0.9998], ["Si", 0.9964, 0.0001, 0.999], ["Si", 0.1663, 0.3313, 0.0013], ["Si", 0.33, 0.6659, 0.0006], ["Si", 0.3305, 0.1647, 0.9994], ["Si", 0.4982, 0.501, 0.0012], ["Si", 0.6641, 0.8328, 0.0014], ["Si", 0.5004, 0.9995, 0.9996], ["Si", 0.6669, 0.3364, 0.9993], ["Si", 0.8304, 0.6663, 0.9998], ["Si", 0.8307, 0.1663, 0.9993], ["C", 0.1642, 0.6658, 0.0133], ["C", 0.3331, 0.9992, 0.0123], ["C", 0.1655, 0.1651, 0.0134], ["C", 0.3315, 0.5, 0.0136], ["C", 0.4975, 0.8331, 0.0135], ["C", 0.4986, 0.333, 0.0126], ["C", 0.6656, 0.6667, 0.0138], ["C", 0.8305, 0.0004, 0.0129], ["C", 0.6649, 0.1678, 0.0123], ["C", 0.8341, 0.5008, 0.0126], ["C", 0.9973, 0.8329, 0.0127], ["C", 0.9986, 0.3308, 0.0135], ["Si", 0.166, 0.6665, 0.053], ["Si", 0.3334, 1.0, 0.0525], ["Si", 0.1664, 0.1661, 0.0529], ["Si", 0.3329, 0.4999, 0.0532], ["Si", 0.4993, 0.8335, 0.0531], ["Si", 0.4995, 0.3328, 0.0526], ["Si", 0.6668, 0.6667, 0.0532], ["Si", 0.8331, 0.0004, 0.0527], ["Si", 0.6662, 0.1667, 0.0525], ["Si", 0.8337, 0.5004, 0.0527], ["Si", 0.9993, 0.8331, 0.0525], ["Si", 0.9996, 0.3324, 0.0531], ["C", 0.1667, 0.5, 0.0661], ["C", 0.3333, 0.8333, 0.0661], ["C", 0.1667, 1.0, 0.0661], ["C", 0.3333, 0.3333, 0.0661], ["C", 0.5, 0.6667, 0.0661], ["C", 0.5, 0.1667, 0.0661], ["C", 0.6667, 0.5, 0.0661], ["C", 0.8333, 0.8333, 0.0661], ["C", 0.6667, 1.0, 0.0661], ["C", 0.8333, 0.3333, 0.0661], ["C", 0.0, 0.6667, 0.0661], ["C", 0.0, 0.1667, 0.0661], ["Si", 0.1667, 0.5, 0.1059], ["Si", 0.3333, 0.8333, 0.1059], ["Si", 0.1667, 1.0, 0.1059], ["Si", 0.3333, 0.3333, 0.1059], ["Si", 0.5, 0.6667, 0.1059], ["Si", 0.5, 0.1667, 0.1059], ["Si", 0.6667, 0.5, 0.1059], ["Si", 0.8333, 0.8333, 0.1059], ["Si", 0.6667, 1.0, 0.1059], ["Si", 0.8333, 0.3333, 0.1059], ["Si", 0.0, 0.6667, 0.1059], ["Si", 0.0, 0.1667, 0.1059], ["C", 0.1667, 0.6667, 0.1192], ["C", 0.3333, 0.0, 0.1192], ["C", 0.1667, 0.1667, 0.1192], ["C", 0.3333, 0.5, 0.1192], ["C", 0.5, 0.8333, 0.1192], ["C", 0.5, 0.3333, 0.1192], ["C", 0.6667, 0.6667, 0.1192], ["C", 0.8333, 0.0, 0.1192], ["C", 0.6667, 0.1667, 0.1192], ["C", 0.8333, 0.5, 0.1192], ["C", 0.0, 0.8333, 0.1192], ["C", 0.0, 0.3333, 0.1192], ["Si", 0.1667, 0.6667, 0.1589], ["Si", 0.3333, 0.0, 0.1589], ["Si", 0.1667, 0.1667, 0.1589], ["Si", 0.3333, 0.5, 0.1589], ["Si", 0.5, 0.8333, 0.1589], ["Si", 0.5, 0.3333, 0.1589], ["Si", 0.6667, 0.6667, 0.1589], ["Si", 0.8333, 0.0, 0.1589], ["Si", 0.6667, 0.1667, 0.1589], ["Si", 0.8333, 0.5, 0.1589], ["Si", 0.0, 0.8333, 0.1589], ["Si", 0.0, 0.3333, 0.1589], ["C", 1.0, 0.5, 0.172], ["C", 0.1667, 0.8333, 0.172], ["C", 0.0, 0.0, 0.172], ["C", 0.1667, 0.3333, 0.172], ["C", 0.3333, 0.6667, 0.172], ["C", 0.3333, 0.1667, 0.172], ["C", 0.5, 0.5, 0.172], ["C", 0.6667, 0.8333, 0.172], ["C", 0.5, 1.0, 0.172], ["C", 0.6667, 0.3333, 0.172], ["C", 0.8333, 0.6667, 0.172], ["C", 0.8333, 0.1667, 0.172], ["Si", 1.0, 0.5, 0.2118], ["Si", 0.1667, 0.8333, 0.2118], ["Si", 0.0, 0.0, 0.2118], ["Si", 0.1667, 0.3333, 0.2118], ["Si", 0.3333, 0.6667, 0.2118], ["Si", 0.3333, 0.1667, 0.2118], ["Si", 0.5, 0.5, 0.2118], ["Si", 0.6667, 0.8333, 0.2118], ["Si", 0.5, 1.0, 0.2118], ["Si", 0.6667, 0.3333, 0.2118], ["Si", 0.8333, 0.6667, 0.2118], ["Si", 0.8333, 0.1667, 0.2118], ["C", 0.1667, 0.6667, 0.2251], ["C", 0.3333, 0.0, 0.2251], ["C", 0.1667, 0.1667, 0.2251], ["C", 0.3333, 0.5, 0.2251], ["C", 0.5, 0.8333, 0.2251], ["C", 0.5, 0.3333, 0.2251], ["C", 0.6667, 0.6667, 0.2251], ["C", 0.8333, 0.0, 0.2251], ["C", 0.6667, 0.1667, 0.2251], ["C", 0.8333, 0.5, 0.2251], ["C", 0.0, 0.8333, 0.2251], ["C", 0.0, 0.3333, 0.2251], ["H", 0.1667, 0.6667, 0.2476], ["H", 0.3333, 0.0, 0.2476], ["H", 0.1667, 0.1667, 0.2476], ["H", 0.3333, 0.5, 0.2476], ["H", 0.5, 0.8333, 0.2476], ["H", 0.5, 0.3333, 0.2476], ["H", 0.6667, 0.6667, 0.2476], ["H", 0.8333, 0.0, 0.2476], ["H", 0.6667, 0.1667, 0.2476], ["H", 0.8333, 0.5, 0.2476], ["H", 0.0, 0.8333, 0.2476], ["H", 0.0, 0.3333, 0.2476], ["O", 0.3525, 0.4956, 0.8065], ["O", 0.8279, 0.7845, 0.8587], ["Ga", 0.0042, 0.3197, 0.9494], ["O", 0.0666, 0.3845, 0.8104], ["Zn", 0.3377, 0.3356, 0.9476], ["Ga", 0.6395, 0.9797, 0.723], ["O", 0.2073, 0.2922, 0.8539], ["O", 0.509, 0.4913, 0.6099], ["O", 0.6735, 0.5658, 0.9181], ["O", 0.3261, 0.7924, 0.9172], ["Ga", 0.8561, 0.1887, 0.6879], ["Ga", 0.6951, 0.3169, 0.7818], ["Ga", 0.1949, 0.4037, 0.6898], ["O", 0.3442, 0.1763, 0.6113], ["O", 0.4955, 0.5068, 0.9664], ["Ga", 0.5051, 0.3317, 0.6354], ["O", 0.5329, 0.0802, 0.8309], ["Zn", 0.1385, 0.9867, 0.9466], ["Zn", 0.335, 0.9592, 0.7402], ["Ga", 0.1599, 0.6544, 0.8525], ["O", 0.1741, 0.4861, 0.6574], ["Zn", 0.1399, 0.6727, 0.9421], ["O", 0.1331, 0.9533, 0.907], ["Ga", 0.8432, 0.6153, 0.7884], ["Ga", 0.6901, 0.4909, 0.7228], ["Ga", 0.6882, 0.0676, 0.8198], ["O", 0.82, 0.4501, 0.8089], ["Zn", 0.5129, 0.5267, 0.6791], ["O", 0.9802, 0.1543, 0.66], ["O", 0.5399, 0.6023, 0.8544], ["O", 0.0356, 0.4508, 0.7604], ["O", 0.2096, 0.2548, 0.7066], ["Zn", 0.9179, 0.42, 0.8966], ["Ga", 0.6402, 0.6657, 0.9464], ["O", 0.009, 0.487, 0.9657], ["O", 0.5146, 0.6739, 0.6535], ["O", 0.2178, 0.0072, 0.8098], ["O", 0.2651, 0.0893, 0.747], ["Ga", 0.6638, 0.1596, 0.6337], ["O", 0.6704, 0.8437, 0.6102], ["O", 0.6384, 0.6292, 0.7126], ["O", 0.7383, 0.1701, 0.7831], ["O", 0.3578, 0.3525, 0.6566], ["Zn", 0.6788, 0.6483, 0.8841], ["O", 0.8639, 0.5256, 0.7069], ["O", 0.3422, 0.655, 0.7639], ["Zn", 0.0844, 0.0625, 0.6896], ["Zn", 0.1088, 0.0273, 0.7747], ["Ga", 0.203, 0.5318, 0.7879], ["O", 0.1631, 0.839, 0.6116], ["Zn", 0.0262, 0.7501, 0.696], ["Zn", 0.4943, 0.4561, 0.7892], ["O", 0.3525, 0.5886, 0.7046], ["Zn", 0.1803, 0.178, 0.6354], ["Zn", 0.951, 0.25, 0.7736], ["Ga", 0.4773, 0.8214, 0.9463], ["O", 0.6331, 0.8726, 0.8148], ["Ga", 0.5055, 0.8281, 0.636], ["O", 0.6741, 0.3459, 0.9646], ["Zn", 0.4964, 0.8252, 0.7824], ["O", 0.0062, 0.6836, 0.6574], ["O", 0.9773, 0.5017, 0.8596], ["O", 0.1865, 0.8248, 0.8663], ["Ga", 0.8326, 0.9963, 0.6367], ["O", 0.9919, 0.889, 0.7116], ["O", 0.8387, 0.839, 0.6552], ["O", 0.0105, 0.1192, 0.7883], ["O", 0.5987, 0.8285, 0.7469], ["O", 0.5153, 0.9954, 0.9641], ["Zn", 0.3394, 0.5043, 0.6325], ["O", 0.5053, 0.1636, 0.6548], ["O", 0.8165, 0.2956, 0.659], ["O", 0.1554, 0.6917, 0.7143], ["O", 0.4269, 0.4466, 0.7507], ["O", 0.1666, 0.3275, 0.6108], ["O", 0.2795, 0.588, 0.8652], ["O", 0.1677, 0.3336, 0.9662], ["O", 0.1894, 0.6752, 0.8136], ["O", 0.1617, 0.8319, 0.9655], ["Ga", 0.1859, 0.8277, 0.7973], ["O", 0.3759, 0.9287, 0.7796], ["O", 0.3391, 0.8136, 0.6576], ["Ga", 0.3513, 0.2728, 0.7311], ["O", 0.8466, 0.6874, 0.6106], ["O", 0.7153, 0.3369, 0.9117], ["O", 0.8345, 0.1797, 0.9647], ["O", 0.7067, 0.1755, 0.7151], ["O", 0.5087, 0.2748, 0.7899], ["O", 0.3457, 0.6777, 0.6106], ["O", 0.8293, 0.1611, 0.6107], ["Ga", 0.3233, 0.7449, 0.6939], ["Zn", 0.0617, 0.2058, 0.825], ["Zn", 0.399, 0.6819, 0.8947], ["O", 0.6883, 0.632, 0.8004], ["Zn", 0.7974, 0.8229, 0.6973], ["O", 0.3606, 0.3468, 0.9079], ["O", 0.5014, 0.9932, 0.6111], ["O", 0.7471, 0.4803, 0.7592], ["Zn", 0.8357, 0.4895, 0.6619], ["O", 0.9908, 0.9991, 0.6111], ["Zn", 0.1583, 0.6568, 0.6361], ["Ga", 0.2924, 0.9316, 0.899], ["O", 0.0116, 0.4991, 0.6114], ["O", 0.5511, 0.7406, 0.9193], ["O", 0.4575, 0.0974, 0.9075], ["Zn", 0.01, 0.8392, 0.8765], ["Zn", 0.3243, 0.9915, 0.6396], ["Zn", 0.508, 0.296, 0.9032], ["O", 0.8052, 0.6533, 0.965], ["Ga", 0.9146, 0.377, 0.8301], ["Ga", 0.4658, 0.6293, 0.7378], ["Ga", 0.9987, 0.8331, 0.6356], ["Zn", 0.176, 0.3056, 0.893], ["Zn", 0.0026, 0.3358, 0.6345], ["O", 0.0336, 0.3338, 0.9117], ["O", 0.0127, 0.7769, 0.7802], ["O", 0.3268, 0.6728, 0.966], ["Zn", 0.6059, 0.17, 0.9393], ["O", 0.5259, 0.3139, 0.7144], ["O", 0.3241, 0.1624, 0.9647], ["O", 0.1539, 0.9998, 0.6558], ["O", 0.6526, 0.3115, 0.6111], ["O", 0.6533, 0.4858, 0.6575], ["Ga", 0.4151, 0.0931, 0.8057], ["O", 0.9683, 0.5971, 0.9185], ["O", 0.4433, 0.9245, 0.7125], ["Zn", 0.5635, 0.1829, 0.6927], ["O", 0.0138, 0.352, 0.7054], ["O", 0.6657, 0.9991, 0.6526], ["O", 0.6463, 0.8198, 0.9668], ["O", 0.9929, 0.0032, 0.9654], ["Ga", 0.0106, 0.5013, 0.7248], ["Ga", 0.7923, 0.505, 0.9376], ["Ga", 0.6837, 0.7415, 0.8298], ["O", 0.7992, 0.0031, 0.7042], ["Zn", 0.6781, 0.6634, 0.6335], ["Ga", 0.3441, 0.4809, 0.8442], ["O", 0.8527, 0.1856, 0.8396]]}, "definitions": "The barrier for holes is the channel's valence edge less the insulator's, and that for electrons is the insulator's conduction edge less the channel's. By our own rule, the glass's valence edge passes over one filled level for every 20 anions, which in oxides usually puts it 0.2 to 0.7 eV under the highest, and with nitrogen can put it further. Its conduction edge passes over up to as many empty levels that are spread over fewer than ten atoms.", "run_times": ["r²SCAN and HSE06 on the channel's crystal (8 atoms): 8 s on 16 vCPUs (Intel Xeon).", "melt, quench and vibrations of the glass with PET-MAD, 6 runs (135 atoms): 3,164 to 4,138 s each on 4 vCPUs (AMD EPYC).", "r²SCAN relaxation of the glass in the DFT code, 6 runs (135 atoms): 243 to 547 s each on 16 vCPUs (AMD EPYC, Intel Xeon).", "levels of the glass in the DFT code, once with HSE06 and twice with dielectric-dependent PBE0, 6 runs (135 atoms): 527 to 1,126 s each on 16 vCPUs (AMD EPYC, Intel Xeon).", "melt and quench of the insulator on the channel with PET-MAD, 10 runs (306 atoms): 838 to 2,071 s each on 16 vCPUs (AMD EPYC, Intel Xeon).", "r²SCAN relaxation of the stack in the DFT code, 10 runs (402 atoms): 218 to 411 s each on 16 vCPUs (AMD EPYC, Intel Xeon)."]}